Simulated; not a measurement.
{"formula": "YB3O6", "space_group": "Ibam", "property": "large polarons", "method": {"name": "r²SCAN, by Fröhlich's model and Feynman's solution of it, from the band masses, the Born charges and the vibrations at Γ", "program": "dft", "known_error": "In our tests on six simple semiconductors and halides, the electrons' coupling lay within 20% of the value that follows from measurements in five (listed by Devreese, arXiv:cond-mat/0004497) and was half of it in CuCl (whose measured phonon we took from memory), and holes, edges of d or f bands and compounds of Pb, Bi or Po weren't tested."}, "notes": ["Masses are in electron masses, at the polar phonons' energy from each band edge, and α is the Fröhlich coupling. The model leaves out short-range forces, which can trap a carrier whatever its α.", "Here k is in the reciprocal vectors of the cell that is given.", "The remaining notes are on the crystal's structure and ground state.", "The gap in r²SCAN is typically 20 to 30% too narrow, by our tests."], "structure": {"cell": {"a": 6.062, "b": 8.327, "c": 7.759}, "sites": [["Y", "4a", 0, 0, 0.25], ["B", "4b", 0.5, 0, 0.25], ["B", "8j", 0.1199, 0.3142, 0], ["O", "8j", 0.0664, 0.1588, 0], ["O", "16k", 0.1529, 0.3997, 0.1519]], "relaxed_in": "r²SCAN", "starting_structure": "a calculated one from the Materials Project"}, "values": {"electron_frohlich_coupling": 2.99, "electron_polaron_binding_meV": 244, "electron_polaron_mass_m_e": 2.3, "hole_frohlich_coupling": 5.05, "hole_polaron_binding_meV": 424, "hole_polaron_mass_m_e": null, "mean_longitudinal_polar_phonon_meV": 79}, "ground_state": {"method": "r²SCAN", "program": "dft", "energy_above_hull_meV_per_atom": 0, "magnetic_order": "none"}, "notes_on_the_results": {"notes": ["ε∞ is 3.06 and ε₀ is 8.22, and 1/ε∞ − 1/ε₀, as a mean over directions, is 0.204. The longitudinal polar modes that screen most lie between 34 and 184 meV. One mean stands for them only roughly.", "Electrons, at Γ: the conductivity mass is 1.2, and α uses ⟨√m⟩² = 1.1. Summed over the polar modes, α is 2.99, and with a mean phonon of 78 meV the length √(ħ/2mω) is 6.7 Å. The polaron is bound by 244 meV, and its mass is 2.3.", "Holes, at a point near k = (0, 0.83, 0): the conductivity mass is 2.6, and α uses ⟨√m⟩² = 3.1. Summed over the polar modes, α is 5.05, and with a mean phonon of 78 meV the length √(ħ/2mω) is 4.0 Å. The polaron is bound by 424 meV, and its mass is 14. With the band's anisotropy, the coupling adds to the polaron's mass, to first order, as α = 6.40 would in a round band. By direction and band, the masses run from about 1.2 to 7.4 or more, so one mass stands for them only roughly. The polaron's mass counts as no value, since at so strong a coupling it rises steeply with any error in α, and the carrier may trap itself.", "Each band within 0.12 eV of an edge is calculated out to 0.4 Å⁻¹ from it, and interpolated smoothly between the calculated directions. The conductivity mass is from the carriers' mean squared speed in those bands, by Boltzmann's weights. Their kT is set to two fifths of the phonons' energy, so that a parabolic band's current would be carried at that energy.", "For the coupling and the range of masses, a band is taken as a parabola in each direction, which understates α and the polaron's mass where it flattens further out. Where it doesn't reach the phonons' energy, the parabola is fitted where it comes nearest to that, and is rough. In the coupling, a split-off band counts by its Boltzmann factor at 300 K, or is left out if it's over 0.04 eV away and flat in some direction. A polaron's mass is the conductivity mass times the factor that Feynman's whole solution gives for the ellipsoid that best fits its band.", "The remaining notes are on the crystal's structure and ground state.", "The crystal's relaxation began in space group C2/c with 20 atoms in the primitive cell, and ended within 0.03 Å of the higher symmetry of space group Ibam."]}, "run_times": {"this_property": ["r²SCAN DFPT Γ-point phonons, permittivity and Born charges with their ground state (20 atoms, 45 k-points, further k-points of its own for the field's response): 19 s on 16 vCPUs (AMD EPYC).", "r²SCAN single point with band energies, 2 runs (20 atoms, 45 k-points): 9 s (bands at 197 k-points) and 12 s (bands at 105 k-points) on 16 vCPUs.", "r²SCAN single point with band energies (20 atoms, 45 k-points, bands at 1 k-point): 9 s on 4 vCPUs (Intel Xeon).", "Together these used 11 vCPU-minutes."]}}